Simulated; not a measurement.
{"formula": "Cs4K3NaF8", "space_group": "R-3m", "property": "band gap", "method": {"name": "HSE06, without phonons or spin–orbit coupling, but for the values that name the coupling", "program": "dft"}, "notes": ["Whether the gap is direct is left open, since the calculated cell is nearly 4 copies of a smaller one, whose bands it folds together."], "structure": {"cell": {"a": 7.871, "c": 19.567}, "sites": [["Cs", "3a", 0, 0, 0], ["Cs", "9e", 0.5, 0, 0], ["K", "9d", 0.5, 0, 0.5], ["Na", "3b", 0, 0, 0.5], ["F", "6c", 0, 0, 0.2386], ["F", "18h", 0.16, 0.84, 0.5702]], "relaxed_in": "r²SCAN", "starting_structure": "a calculated one from the Alexandria database"}, "values": {"band_gap_eV": 7.55, "gap_type": null, "least_direct_gap_eV": null, "band_gap_with_spin_orbit_eV": 7.53}, "ground_state": {"method": "r²SCAN", "program": "dft", "energy_above_hull_meV_per_atom": 57, "band_gap_eV": 6.38, "magnetic_order": "none"}, "notes_on_the_results": {"notes": ["The gap with spin–orbit coupling is HSE06's, less the 0.02 eV that the coupling takes from the gap in r²SCAN on this structure."], "on_the_method": {"known_error": "In our tests on 19 halides to which it gave over 6 eV, HSE06 was 2 eV narrower than the measured gap on average."}}, "run_times": {"this_property": ["HSE06 single point with band energies (16 atoms, 16 k-points, bands at 2 k-points): 27 s on 16 vCPUs (Intel Xeon).", "r²SCAN+SOC single point with band energies (16 atoms, 3×3×3 k-mesh, with a search for the band edges over many further k-points): 10 s on 16 vCPUs (Intel Xeon).", "Together these used 9.9 vCPU-minutes.", "Of these, the runs added for a study of the band edges with spin–orbit coupling (methods run: r²SCAN+SOC) used 2.7 vCPU-minutes.", "A calculation may also rest on runs that weren't added for it."]}}